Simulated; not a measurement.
{"formula": "TaMnP", "space_group": "P-62m", "property": "magnetic ordering temperature, exchange couplings and magnons", "method": {"name": "r²SCAN linear response, with a classical Monte Carlo", "program": "The DFT code and UppASD 6.0.2"}, "notes": ["The spins are turned slightly, with all the electrons free to relax, and the energy is mapped on E = −Σ J e·e over pairs of unit vectors, so a positive J favours parallel spins.", "The model leaves out anisotropy, which can hold a collinear order against a small gain.", "The Curie–Weiss temperature is much rougher than an ordering temperature, and can have the wrong sign where couplings compete.", "A coupling's neighbours are the number of such pairs that an atom of its first site has, on average.", "The values leave out spin–orbit coupling.", "The remaining notes are on the crystal's structure and ground state.", "r²SCAN can give a metal moments that are too large, or that the real one lacks, and can choose the wrong order."], "caution": "Some of these results are doubtful; see the notes after them.", "structure": {"cell": {"a": 6.315, "c": 3.467}, "sites": [["Ta", "3f", 0.4085, 0, 0], ["Mn", "3g", 0.7493, 0, 0.5], ["P", "1a", 0, 0, 0], ["P", "2d", "1/3", "2/3", 0.5]], "relaxed_in": "r²SCAN", "starting_structure": "a calculated one from the Open Quantum Materials Database"}, "values": {"curie_temperature_K": null, "mean_field_temperature_K": null, "curie_weiss_temperature_K": -874, "model_keeps_the_order": false, "magnon_bandwidth_meV": null, "mean_spins_with_what_they_induce_μB": {"Mn": 2.29}, "chief_couplings": [{"pair": "Mn–Mn", "distance_Å": 2.74, "neighbours": 1.33, "spins": "opposed", "J_meV": -24.0}, {"pair": "Mn–Mn", "distance_Å": 2.74, "neighbours": 0.667, "spins": "parallel", "J_meV": -8.2}, {"pair": "Mn–Mn", "distance_Å": 3.47, "neighbours": 2, "spins": "parallel", "J_meV": 23.3}, {"pair": "Mn–Mn", "distance_Å": 4.17, "neighbours": 2.67, "spins": "opposed", "J_meV": -24.6}, {"pair": "Mn–Mn", "distance_Å": 4.17, "neighbours": 1.33, "spins": "parallel", "J_meV": -15.0}, {"pair": "Mn–Mn", "distance_Å": 4.42, "neighbours": 1.33, "spins": "parallel", "J_meV": 4.4}, {"pair": "Mn–Mn", "distance_Å": 4.42, "neighbours": 2.67, "spins": "opposed", "J_meV": 0.0}, {"pair": "Mn–Mn", "distance_Å": 5.42, "neighbours": 8, "spins": "67% opposed", "J_meV": {"from": -19.9, "to": -14.3}}, {"pair": "Mn–Mn", "distance_Å": 6.31, "neighbours": 6, "spins": "parallel", "J_meV": {"from": -4.7, "to": 0.9}}, {"pair": "Mn–Mn", "distance_Å": 7.2, "neighbours": 12, "spins": "parallel", "J_meV": {"from": -4.2, "to": 4.2}}]}, "ground_state": {"method": "r²SCAN", "program": "dft", "energy_above_hull_meV_per_atom": 32, "magnetic_order": "ferrimagnetic"}, "notes_on_the_results": {"notes": ["In this calculation it is a metal.", "All of one atom's couplings add up to: Mn +170 meV. In such a sum each counts as positive where it favours this order. The model fades them out between 12 and 24 Å, and each sum is of the faded ones, though the chief couplings are given whole. Pairs that the crystal's symmetry relates have different couplings in this order, which no Heisenberg model on a rigid lattice would give. The couplings are therefore averaged, and then add up to: Mn +116 meV. In the model, parallel spins lie 171 meV per spin above this order, with the structure held.", "Cooled in UppASD, the model ends in a spiral or canted state, 21 meV per spin below this order. That gain is 26.9% of the cooled state's energy. In that state the Mn–Mn pairs at 5.42 Å that are parallel in this order have a mean cosine of −0.50, and the Mn–Mn pairs at 5.42 Å that are opposed in this order have a mean cosine of −0.50. That is for the averaged couplings. With those that were calculated, a small turn lowers this order's energy markedly, so a canted state or another order may lie lower.", "In a classical Monte Carlo (UppASD) the cooled state orders at 323 K, against 615 K in mean field. Since that state isn't the collinear order that was calculated, neither of its temperatures is given as a value. Couplings from small turns may not hold so far from the calculated order, so they suggest only that turning some spins would lower it. In a ferrimagnet the Curie–Weiss temperature describes only the susceptibility far above the transition, and says little about the transition itself.", "The response is on a k-mesh of 768 points, with a smearing of 0.1 eV.", "A metal's distant couplings converge slowly. In our test on 142 metals of up to 16 atoms, by the force theorem, a k-mesh 1.5 times as fine, with the couplings faded out by 36 Å, changed the mean-field temperature by a median 1%. It changed those stiffnesses and magnon speeds that we would give as values by a median 3%, and one in ten by over 14%, and it reversed the order's stability against small turns in 9 of the metals.", "The remaining notes are on the crystal's structure and ground state.", "The crystal lies 32 meV per atom above another structure of this formula, one from the Materials Project in space group Pnma.", "A non-collinear magnetic order, of which none was calculated, is likely to be lower.", "In its magnetic order, a distortion shifts atoms by up to 0.02 Å, which is averaged out in the structure that is given."]}, "run_times": {"this_property": ["r²SCAN single point (9 atoms, 120 k-points, spin-polarised, light settings): 13 s on 4 vCPUs (Intel Xeon).", "r²SCAN single point with exchange couplings (9 atoms, 768 k-points, spin-polarised): 13 min on 16 vCPUs (Intel Xeon).", "UppASD, classical Heisenberg Monte Carlo temperature scan with the model's ground state (3 spins and 2,187 couplings per cell, supercells of some thousands of spins): 10 min on 4 vCPUs (AMD EPYC).", "Together these used 4.1 vCPU-hours."]}}